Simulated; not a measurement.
{"series": "Knocking Cl, kicked with any ligands of its own, off hydroxylated monoclinic HfO₂(001), with 7.6 bridging OH per nm², along the normal, after a modification (added HCl)", "what_changes": "the coverage, and with it the site", "about": "These values are gathered from the members' own records, and the series may have further members that aren't given here. A pair of members is compared in the methods that have both. The methods disagree on it if two put it in opposite orders, each by more than any stated margin, and it's otherwise too close to tell if one is within that margin. Signs are counted likewise. A percentage is null where the mean size is within the margin. Agreement between methods doesn't show that they're right.", "quantities": [{"quantity": "the least kick that takes it off, in eV", "methods_and_checks": ["Molecular dynamics in r²SCAN in VASP, on few k-points, with each threshold found to within 3%. Where surfaces are compared, each has one site, chosen for its few bonds to the host, and beside a foreign atom if any is. It needn't be the easiest site. A group's atoms all get the same velocity, and the threshold for a recoil of just one of them could be quite different. A sample was searched again in other functionals. Three thresholds in r²SCAN were checked against electron-beam damage. A threshold's largest part is the energy to free an atom, which was checked by 24 elements' cohesive energies, without zero-point or spin–orbit terms. In r²SCAN those are a mean of 0.36 eV (6%) off, and the differences between elements 0.51 eV (25%), of which 94% have the right sign. The three thresholds meet the marks that were set beforehand, and those differences miss theirs, of 20%. Neither check has a surface of this sort, so it's unchecked."], "members": [{"member": "1 in the cell, or 0.9 per nm²: Cl from atom 120, with 1 bond to Hf", "note": "Its own record lists doubts.", "r²SCAN": 6.21}, {"member": "6 in the cell, or 5.7 per nm²: Cl from atom 74, with 0 bonds to the rest", "note": "Its own record lists doubts.", "r²SCAN": 5.45}, {"member": "8 in the cell, or 7.6 per nm²: HCl from atom 111, with 0 bonds to the rest", "r²SCAN": 0.357}]}, {"quantity": "the frozen removal energy, in eV", "methods_and_checks": ["In VASP, on few k-points. The energy to take the kicked atoms far away with every atom frozen, theirs and the slab's, as single points on the r²SCAN structure. The slab and the free atoms are each neutral, and each the lowest that a few starting spins led to. The other methods start from r²SCAN's electronic states, and only rVV10 has long-range dispersion. Nothing relaxes, so it's more than a desorption energy. It can't be measured."], "members": [{"member": "1 in the cell, or 0.9 per nm²: Cl from atom 120, with 1 bond to Hf", "note": "Its own record lists doubts.", "r²SCAN": 5.66, "r²SCAN+rVV10": 5.78, "PBEsol": 5.75, "RPBE": 5.17, "HSE06": 5.57}, {"member": "6 in the cell, or 5.7 per nm²: Cl from atom 74, with 0 bonds to the rest", "note": "Its own record lists doubts.", "r²SCAN": 5.53, "r²SCAN+rVV10": 5.63, "PBEsol": 5.63, "RPBE": 5.1, "HSE06": 5.52}, {"member": "8 in the cell, or 7.6 per nm²: HCl from atom 111, with 0 bonds to the rest", "r²SCAN": 0.4, "r²SCAN+rVV10": 0.54, "PBEsol": 0.43, "RPBE": 0.1, "HSE06": 0.29}], "agreement": {"margin": 0.1, "all methods": {"on_each_member's_sign": {"agree": 2, "disagree": 0, "too_close_to_tell": 1}, "on_each_pair's_order": {"agree": 2, "disagree": 0, "too_close_to_tell": 1}}, "r²SCAN+rVV10 against r²SCAN": {"on_each_member's_sign": {"agree": 3, "disagree": 0}, "on_each_pair's_order": {"agree": 3, "disagree": 0}, "mean_difference": 0.12, "mean_absolute_difference_as_percent_of_the_mean_size": 3.1, "mean_absolute_difference_in_changes_between_members_as_percent_of_their_mean_size": 0.8}, "PBEsol against r²SCAN": {"on_each_member's_sign": {"agree": 3, "disagree": 0}, "on_each_pair's_order": {"agree": 3, "disagree": 0}, "mean_difference": 0.0733, "mean_absolute_difference_as_percent_of_the_mean_size": 1.9, "mean_absolute_difference_in_changes_between_members_as_percent_of_their_mean_size": 1.3}, "RPBE against r²SCAN": {"on_each_member's_sign": {"agree": 2, "disagree": 0, "too_close_to_tell": 1}, "on_each_pair's_order": {"agree": 2, "disagree": 0, "too_close_to_tell": 1}, "mean_difference": -0.407, "mean_absolute_difference_as_percent_of_the_mean_size": 10.5, "mean_absolute_difference_in_changes_between_members_as_percent_of_their_mean_size": 3.6}, "HSE06 against r²SCAN": {"on_each_member's_sign": {"agree": 3, "disagree": 0}, "on_each_pair's_order": {"agree": 2, "disagree": 0, "too_close_to_tell": 1}, "mean_difference": -0.07, "mean_absolute_difference_as_percent_of_the_mean_size": 1.8, "mean_absolute_difference_in_changes_between_members_as_percent_of_their_mean_size": 1.9}}}]}